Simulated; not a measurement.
{"material": "amorphous Ge₀.₉Mg₀.₁O₁.₉ on GaN", "family": "amorphous insulators on GaN and silicon carbide", "design": {"channel": "GaN", "host": "Ge", "guest": "Mg", "share": 0.1, "nitrogen": 0}, "what": "one cell of amorphous Ge₀.₉Mg₀.₁O₁.₉", "formula": "Mg4Ge36O76", "method": "Quenched from the melt with the learned potential PET-MAD, which also gave the vibrations, and relaxed with its cell in r²SCAN (our DFT code). The gap with vibrations is from one snapshot, so its difference from the gap at rest is noisy. A gap is at Γ. It passes over one filled level for every 20 anions, and up to as many empty ones that are spread over fewer than ten atoms. The optical permittivity is from r²SCAN in VASP.", "check_against_measurements": {"summary": "Barriers for holes were compared with 18 photoemission values from three groups, mostly of simple oxides on GaN. A change of insulator within one group's values was 0.63 eV off, against 1.03 eV for predicting no change, but among the metal oxides alone it was hardly better than predicting no change. Barriers for electrons failed the same check (1.6 eV off, no better than no change), and oxynitrides, the interface's own dipole and the other properties are unchecked.", "properties": {"barrier for holes": {"bar": "missed, with an error in a change of 0.63 eV, where 0.5 was allowed and predicting no change gives 1.03", "least_change_taken_as_resolved": "0.65 eV"}}, "failed": {"barrier for electrons": "an error in a change of 1.63 eV, against a bar of 0.50 and 1.60 for predicting no change"}}, "known_limit": "Against 12 measured cases on GaN and SiC, ten of this method's conduction edges were within about 0.8 eV, as often high as low. MgO's was about 3 eV too low, and that of an oxide of Al and Ti 1.5 eV too high. So a change in the barrier for electrons between insulators was no better than predicting none.", "caveats": ["By our own rule, a cell is partly crystallised if its cations' strongest Bragg peak is over half a perfect crystal's. Glassy ones have 0.15 to 0.4 of it, and some lie between.", "The hybrid's gaps of these glasses can miss those of real films by about 2 eV either way. Silica's is 9.9 eV against a measured 8.9 (Afanas'ev and Stesmans, 2000), and MgO's barriers on GaN are 2.3 eV for holes and 0.1 for electrons, against a measured 1.2 and 2.8 (Supardan and colleagues, 2019)."], "quench_ps": 14.1, "partly_crystallised": false, "density_g_cm3": 3.608, "optical_permittivity_zz": 2.666, "gap_ev": {"r2scan": 2.733, "hse06": 3.91, "dielectric_dependent_pbe0": 5.967, "dielectric_dependent_pbe0_with_vibrations": 5.735}, "cations": {"Ge": {"anions_around": 4.083, "median_bond_angstrom": 1.752}, "Mg": {"anions_around": 4.75, "median_bond_angstrom": 2.049}}, "largest_force_left_ev_angstrom": 0.029, "structure_from_learned_potential": {"lattice_angstrom": [[12.212, 0.0, 0.0], [0.0, 12.212, 0.0], [0.0, 0.0, 12.212]], "sites_fractional": [["Ge", 0.8125, 0.3418, 0.3531], ["O", 0.6571, 0.8558, 0.8478], ["O", 0.8856, 0.6519, 0.6353], ["O", 0.4765, 0.7903, 0.567], ["O", 0.0813, 0.7816, 0.6817], ["O", 0.5805, 0.7614, 0.0219], ["Ge", 0.7291, 0.9368, 0.6037], ["Ge", 0.5148, 0.5597, 0.3073], ["O", 0.7075, 0.4134, 0.6406], ["Ge", 0.9669, 0.8946, 0.3764], ["O", 0.8286, 0.203, 0.6493], ["O", 0.8896, 0.7387, 0.8523], ["Ge", 0.4854, 0.5428, 0.0298], ["Mg", 0.7942, 0.635, 0.4544], ["O", 0.2152, 0.9628, 0.212], ["O", 0.5627, 0.5801, 0.9157], ["O", 0.6424, 0.8864, 0.2122], ["Mg", 0.4419, 0.9156, 0.6664], ["O", 0.2732, 0.9818, 0.9899], ["O", 0.1607, 0.2519, 0.283], ["Ge", 0.2368, 0.6584, 0.034], ["Ge", 0.6181, 0.9841, 0.8926], ["O", 0.0361, 0.5342, 0.2333], ["O", 0.1505, 0.5456, 0.0324], ["Ge", 0.4484, 0.285, 0.0885], ["Ge", 0.2466, 0.6074, 0.5817], ["O", 0.9308, 0.2589, 0.3546], ["O", 0.667, 0.581, 0.53], ["O", 0.7166, 0.3191, 0.4532], ["O", 0.6857, 0.0985, 0.8493], ["O", 0.4059, 0.0693, 0.6559], ["O", 0.0395, 0.8222, 0.273], ["O", 0.2237, 0.7416, 0.1482], ["O", 0.9296, 0.4574, 0.0317], ["Ge", 0.0806, 0.0681, 0.5228], ["Ge", 0.8036, 0.4925, 0.9648], ["O", 0.7614, 0.3025, 0.8374], ["O", 0.5579, 0.1389, 0.4833], ["O", 0.8557, 0.4792, 0.3808], ["Ge", 0.3013, 0.2382, 0.3118], ["Ge", 0.7196, 0.2864, 0.6976], ["O", 0.6984, 0.4106, 0.0162], ["Ge", 0.6656, 0.0713, 0.4174], ["O", 0.4741, 0.9975, 0.8985], ["O", 0.5232, 0.5677, 0.1635], ["O", 0.5017, 0.6958, 0.3551], ["Ge", 0.7932, 0.1793, 0.9025], ["Ge", 0.7105, 0.8448, 0.3376], ["O", 0.7737, 0.3514, 0.217], ["O", 0.9123, 0.1207, 0.8498], ["Ge", 0.3978, 0.0423, 0.0107], ["Ge", 0.8207, 0.6457, 0.7634], ["Ge", 0.1527, 0.9035, 0.6855], ["Ge", 0.6751, 0.8494, 0.0802], ["O", 0.5901, 0.2233, 0.6962], ["Ge", 0.59, 0.7214, 0.8776], ["O", 0.0783, 0.8866, 0.0423], ["O", 0.6153, 0.4734, 0.3543], ["Ge", 0.1702, 0.904, 0.9356], ["Ge", 0.8886, 0.0881, 0.7096], ["Ge", 0.1333, 0.853, 0.1734], ["O", 0.4505, 0.404, 0.0126], ["Ge", 0.4124, 0.7662, 0.4415], ["O", 0.4399, 0.005, 0.1491], ["O", 0.5992, 0.9816, 0.6583], ["O", 0.1057, 0.6013, 0.5739], ["O", 0.029, 0.0236, 0.3971], ["O", 0.6182, 0.9303, 0.4096], ["O", 0.1098, 0.2057, 0.5021], ["O", 0.3653, 0.6196, 0.9951], ["O", 0.2299, 0.7611, 0.9145], ["O", 0.8228, 0.9613, 0.7105], ["O", 0.5823, 0.2306, 0.1134], ["O", 0.2913, 0.4759, 0.5611], ["O", 0.816, 0.8407, 0.0574], ["O", 0.5053, 0.4056, 0.5429], ["Ge", 0.6414, 0.4402, 0.5064], ["O", 0.4639, 0.7642, 0.8085], ["O", 0.3293, 0.2946, 0.4378], ["Mg", 0.6134, 0.7065, 0.6047], ["Mg", 0.6062, 0.0543, 0.1786], ["O", 0.2891, 0.6245, 0.722], ["O", 0.9813, 0.8393, 0.5075], ["O", 0.6481, 0.9872, 0.0354], ["O", 0.7716, 0.0416, 0.512], ["O", 0.6875, 0.1238, 0.2904], ["O", 0.7952, 0.1958, 0.044], ["O", 0.837, 0.9177, 0.3259], ["O", 0.3842, 0.1838, 0.0097], ["O", 0.2874, 0.7044, 0.4825], ["O", 0.3479, 0.1044, 0.3307], ["O", 0.2923, 0.8601, 0.7219], ["O", 0.0142, 0.0578, 0.6493], ["O", 0.1182, 0.9571, 0.8171], ["Ge", 0.0675, 0.2839, 0.3894], ["Ge", 0.993, 0.5238, 0.3701], ["O", 0.3749, 0.8799, 0.3605], ["O", 0.3884, 0.5028, 0.3504], ["O", 0.7709, 0.6246, 0.0144], ["O", 0.7303, 0.8041, 0.5583], ["Ge", 0.87, 0.7266, 0.9934], ["O", 0.7369, 0.71, 0.3294], ["Ge", 0.7133, 0.2974, 0.1044], ["Ge", 0.0184, 0.55, 0.0944], ["Ge", 0.3242, 0.739, 0.7938], ["Ge", 0.3457, 0.9794, 0.2659], ["O", 0.9878, 0.6874, 0.064], ["O", 0.8337, 0.5155, 0.8261], ["O", 0.676, 0.6737, 0.7593], ["O", 0.1861, 0.9784, 0.5683], ["Ge", 0.5317, 0.1167, 0.6224], ["O", 0.9621, 0.6485, 0.4334], ["O", 0.3771, 0.3041, 0.2091], ["Ge", 0.3856, 0.4214, 0.4693], ["Ge", 0.0081, 0.7095, 0.5717], ["O", 0.0802, 0.4239, 0.4236]]}, "structure_after_r2scan": {"lattice_angstrom": [[12.198, 0.089, 0.125], [0.089, 12.295, 0.157], [0.125, 0.157, 12.056]], "sites_fractional": [["Ge", 0.815, 0.3455, 0.3533], ["O", 0.6584, 0.8548, 0.8469], ["O", 0.8851, 0.6525, 0.6342], ["O", 0.4765, 0.791, 0.565], ["O", 0.083, 0.7794, 0.6793], ["O", 0.5769, 0.7618, 0.0242], ["Ge", 0.7274, 0.9396, 0.607], ["Ge", 0.5126, 0.5582, 0.3083], ["O", 0.7072, 0.4122, 0.6434], ["Ge", 0.9631, 0.8967, 0.3752], ["O", 0.8286, 0.2007, 0.6489], ["O", 0.8897, 0.7364, 0.8522], ["Ge", 0.4848, 0.5408, 0.0286], ["Mg", 0.7974, 0.633, 0.4552], ["O", 0.2135, 0.9618, 0.2114], ["O", 0.5664, 0.5821, 0.9163], ["O", 0.6393, 0.8885, 0.2137], ["Mg", 0.4398, 0.9192, 0.6601], ["O", 0.2723, 0.9866, 0.9848], ["O", 0.1662, 0.2594, 0.2822], ["Ge", 0.2368, 0.6602, 0.0341], ["Ge", 0.6185, 0.9842, 0.8843], ["O", 0.0463, 0.5295, 0.2332], ["O", 0.1521, 0.5491, 0.0272], ["Ge", 0.4496, 0.2842, 0.0838], ["Ge", 0.2466, 0.6033, 0.588], ["O", 0.9348, 0.2635, 0.3528], ["O", 0.6663, 0.5816, 0.5312], ["O", 0.719, 0.3211, 0.4559], ["O", 0.691, 0.0977, 0.8469], ["O", 0.4017, 0.0729, 0.654], ["O", 0.0368, 0.8224, 0.2735], ["O", 0.2226, 0.74, 0.1501], ["O", 0.9327, 0.4582, 0.0351], ["Ge", 0.0803, 0.0645, 0.5165], ["Ge", 0.8056, 0.4929, 0.9703], ["O", 0.7612, 0.2985, 0.8389], ["O", 0.5565, 0.1445, 0.4831], ["O", 0.8576, 0.482, 0.376], ["Ge", 0.305, 0.2389, 0.3146], ["Ge", 0.7187, 0.2837, 0.6991], ["O", 0.7009, 0.4082, 0.0182], ["Ge", 0.6633, 0.0752, 0.4155], ["O", 0.4746, 0.002, 0.8913], ["O", 0.5222, 0.5617, 0.163], ["O", 0.4981, 0.6939, 0.3513], ["Ge", 0.7956, 0.1752, 0.9043], ["Ge", 0.7084, 0.8495, 0.3412], ["O", 0.7753, 0.3498, 0.2163], ["O", 0.9149, 0.1147, 0.8505], ["Ge", 0.3971, 0.0449, 0.0056], ["Ge", 0.8213, 0.6458, 0.7653], ["Ge", 0.1517, 0.9007, 0.681], ["Ge", 0.6698, 0.8492, 0.0802], ["O", 0.5882, 0.2237, 0.6984], ["Ge", 0.5898, 0.7234, 0.8788], ["O", 0.0792, 0.8881, 0.042], ["O", 0.6162, 0.4753, 0.3566], ["Ge", 0.1721, 0.9072, 0.9331], ["Ge", 0.8885, 0.0844, 0.71], ["Ge", 0.1337, 0.8531, 0.1736], ["O", 0.4507, 0.4047, 0.0078], ["Ge", 0.4112, 0.7644, 0.4416], ["O", 0.4376, 0.0063, 0.1464], ["O", 0.5968, 0.9859, 0.6656], ["O", 0.1059, 0.5984, 0.5804], ["O", 0.0257, 0.0238, 0.3922], ["O", 0.6142, 0.9372, 0.4106], ["O", 0.1111, 0.2011, 0.5], ["O", 0.3667, 0.6214, 0.9953], ["O", 0.2319, 0.7642, 0.9144], ["O", 0.8219, 0.9596, 0.7121], ["O", 0.5834, 0.2283, 0.1089], ["O", 0.2913, 0.4717, 0.5694], ["O", 0.8113, 0.8385, 0.0575], ["O", 0.5057, 0.4039, 0.5469], ["Ge", 0.6416, 0.4419, 0.5095], ["O", 0.465, 0.7663, 0.8069], ["O", 0.3326, 0.2917, 0.442], ["Mg", 0.6143, 0.7082, 0.6047], ["Mg", 0.6056, 0.0554, 0.1743], ["O", 0.2924, 0.6235, 0.7267], ["O", 0.9771, 0.8374, 0.5069], ["O", 0.643, 0.9856, 0.0304], ["O", 0.7679, 0.045, 0.5117], ["O", 0.6846, 0.1267, 0.2848], ["O", 0.7969, 0.1903, 0.0476], ["O", 0.8337, 0.9225, 0.3257], ["O", 0.3851, 0.1859, 0.0065], ["O", 0.2881, 0.7014, 0.4869], ["O", 0.3423, 0.102, 0.3319], ["O", 0.2926, 0.859, 0.7164], ["O", 0.0124, 0.0505, 0.6448], ["O", 0.117, 0.956, 0.8125], ["Ge", 0.0701, 0.2863, 0.3896], ["Ge", 0.9965, 0.5229, 0.3707], ["O", 0.3719, 0.8793, 0.3609], ["O", 0.3867, 0.5011, 0.3541], ["O", 0.7708, 0.6229, 0.0203], ["O", 0.7275, 0.81, 0.5591], ["Ge", 0.8682, 0.7254, 0.9957], ["O", 0.7368, 0.7157, 0.3352], ["Ge", 0.7146, 0.2928, 0.107], ["Ge", 0.0208, 0.55, 0.0938], ["Ge", 0.3267, 0.7392, 0.7923], ["Ge", 0.3426, 0.98, 0.2648], ["O", 0.9862, 0.6874, 0.0671], ["O", 0.835, 0.5154, 0.8288], ["O", 0.6779, 0.6758, 0.7599], ["O", 0.1865, 0.9737, 0.5593], ["Ge", 0.5282, 0.1218, 0.6246], ["O", 0.9661, 0.6461, 0.4332], ["O", 0.3838, 0.303, 0.2101], ["Ge", 0.3855, 0.4175, 0.4746], ["Ge", 0.0096, 0.7081, 0.5714], ["O", 0.0798, 0.4221, 0.4311]]}, "run_times": ["r²SCAN and HSE06 on the channel's crystal in our DFT code (4 atoms): 11 s on 16 vCPUs (Intel Xeon).", "melt, quench and vibrations of the glass with PET-MAD, 6 runs (116 atoms): 2,576 to 3,053 s each on 4 vCPUs (AMD EPYC).", "r²SCAN relaxation of the glass in our DFT code, 6 runs (116 atoms): 198 to 528 s each on 16 vCPUs (AMD EPYC, Intel Xeon).", "levels of the glass in our DFT code, once with HSE06 and twice with dielectric-dependent PBE0, 6 runs (116 atoms): 455 to 645 s each on 16 vCPUs (AMD EPYC).", "melt and quench of the insulator on the channel with PET-MAD, 10 runs (296 atoms): 809 to 2,228 s each on 16 vCPUs (AMD EPYC, Intel Xeon).", "r²SCAN relaxation of the stack in our DFT code, 10 runs (386 atoms): 384 to 1,216 s each on 16 vCPUs (Intel Xeon)."]}